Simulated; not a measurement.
{"formula": "YCmCl6", "space_group": "C2", "property": "relaxed structure and formation energy", "method": {"name": "r²SCAN+rVV10", "program": "dft", "known_error": "On compounds of Pa to Cm in our tests, with or without rVV10, it missed over 50 measured formation enthalpies by 0.07 to 0.08 eV per atom and 147 volumes by 2.2% on average."}, "notes": ["DFT took every step of the relaxation. No distortion of lower symmetry was looked for, except any that an order of spins or orbitals brings, so the crystal may be unstable against one.", "The values with spin–orbit coupling rest on a further run, with no atom moved and the spins started along c. All the others leave it out. With Pa to Cm we haven't tested the coupling's effect on the formation energy against measurement, and it can differ much between functionals and between programs.", "The hull is built from a list of measured and predicted phases of these elements, in the same method. Most of those were relaxed by a learned potential and then loosely by DFT, which in a few left the potential's cell as it was.", "In our tests the cohesive energies of 22 transition metals missed by 0.4 eV per atom on average, and a compound carries its elements' errors in proportion.", "In our tests the cohesive energies of Th to Cm missed by up to 1 eV per atom.", "The density takes Cm's mass number as 247.", "A label such as Cl1 counts that element's sites, in the structure's order.", "Through its 6 Cl, Y shares edges with 3 Cm. Through its 6 Cl, Cm shares edges with 3 Y.", "Our list of phases has no other structure of this formula, so none was compared.", "Nearly all the compounds of Cm from which the hull is built are copies of like elements' compounds, so a missing competing phase is likelier than usual.", "Curium has no stable isotope, so this crystal is radioactive.", "The gap of a halide in r²SCAN+rVV10 is typically 25 to 35% too narrow, by our tests.", "With spin–orbit coupling a gap in r²SCAN+rVV10 is usually too narrow, so it needn't be nearer the real one than the gap without.", "r²SCAN+rVV10 can choose the wrong magnetic order, or give one to a crystal that really has none."], "caution": "Some of these results are doubtful; see the notes after them.", "structure": {"cell": {"a": 6.979, "b": 12.029, "c": 6.32, "beta": 111.48}, "sites": [["Y", "2a", 0, 0, 0], ["Cm", "2a", 0, 0.3326, 0], ["Cl", "4c", 0.2198, 0.1625, 0.2566], ["Cl", "4c", 0.2347, 0.9906, 0.7542], ["Cl", "4c", 0.2449, 0.3465, 0.7515]], "relaxed_in": "r²SCAN+rVV10", "before_relaxation": {"source": "a guess, made by putting other elements into another crystal's structure, with its cell estimated from like compounds, by learned potentials and a fit to DFT's volumes", "space_group": "C2", "cell": {"a": 7.074, "b": 12.241, "c": 6.635, "beta": 110.85}, "sites": [["Y", "2a", 0, 0, 0], ["Cm", "2a", 0, 0.3328, 0], ["Cl", "4c", 0.2039, 0.1644, 0.2423], ["Cl", "4c", 0.2283, 0.9791, 0.7585], ["Cl", "4c", 0.2339, 0.3557, 0.7582]]}}, "values": {"formation_energy_eV_per_atom": -2.6, "energy_above_hull_meV_per_atom": 68, "cohesive_energy_eV_per_atom": 4.64, "band_gap_eV": 3.9, "gap_is_direct": false, "least_direct_gap_eV": 4.52, "density_g_per_cm3": 3.69, "volume_Å3_per_atom": 30.85, "magnetic_order": "ferromagnetic", "kind_of_order_is_decided_in_this_method": false, "net_moment_μB_per_formula_unit": 7.0, "formation_energy_with_spin_orbit_eV_per_atom": -2.589, "band_gap_with_spin_orbit_eV": 3.5, "dimensions_of_bonding": 2, "is_polar": true, "nearest_neighbours_Å": {"Y–Cl": 2.64, "Cm–Cl": 2.71}, "neighbours": {"Y": "6 Cl (4 at 2.64 and 2 at 2.65 Å) [YCl₆ octahedron, angles 84 to 93°]", "Cm": "6 Cl (4 at 2.71 and 2 at 2.72 Å) [CmCl₆ octahedron, angles 81 to 94°]", "Cl1": "1 Y at 2.64 Å and 1 Cm at 2.71 Å", "Cl2": "1 Y at 2.64 Å and 1 Cm at 2.71 Å", "Cl3": "1 Y at 2.65 Å and 1 Cm at 2.72 Å"}, "lowest_mixture_of_other_formulas": [{"formula": "CmCl3", "space_group": "P6_3/m", "share_of_atoms": 0.5, "formation_energy_eV_per_atom": -2.631}, {"formula": "YCl3", "space_group": "Cmcm", "share_of_atoms": 0.5, "formation_energy_eV_per_atom": -2.705, "structure_is_from": "our own calculations"}], "energy_above_that_mixture_meV_per_atom": 68}, "notes_on_the_results": {"notes": ["Another state ties with parallel spins, which are shown by convention.", "The lowest orders that were compared lie within 1 meV per magnetic atom of each other, so in this method the crystal would order only below about 10 K, if at all, unless other pairs of spins couple more strongly.", "The strongest bonds, judged by their lengths, form layers, and the shortest contact between those is Cl–Cl at 3.65 Å.", "The formation energy is relative to hcp Y (ferromagnetic in r²SCAN+rVV10, unlike the real metal; the moments lower that metal by about 40 meV per Y atom), antiferromagnetic distorted double hcp Cm and Cl₂ molecules.", "The YCl₃ in the mixture lies 29 meV per atom below a measured form, which is in space group C2/m (COD 1528118).", "The relaxed crystal is itself among the listed phases, one built by analogy with a form of GdYCl₆.", "The magnetic order is undecided, since the lowest states are too close to rank with confidence.", "The gap depends on the order: in r²SCAN+rVV10 and on the same k-points, another state, with opposed spins and no net moment, has a gap that is 0.09 eV wider.", "The band gap runs from the top of the valence bands at Γ in the majority spin to the bottom of the conduction bands at the zone-boundary point k = (0, 1, 0.5) in the other. The least direct gap within one spin lies at Γ. Here k is in the reciprocal axes of the conventional cell."]}, "run_times": {"relaxation_and_ground_state": ["r²SCAN+rVV10 single point, 7 runs (spin-polarised): from 43 s (16 atoms, 12 k-points, light settings) to 2.1 min (8 atoms, 36 k-points) on 4 vCPUs (Intel Xeon), summing to 6.8 min.", "r²SCAN+rVV10 single point, 2 runs (16 atoms, spin-polarised, light settings): 15 s (18 k-points) and 25 s (24 k-points) on 16 vCPUs (Intel Xeon).", "r²SCAN+rVV10 relaxation, 4 runs (spin-polarised): from 39 s (8 atoms, 162 k-points, 2 steps) to 3.1 min (16 atoms, 96 k-points, 2 steps) on 16 vCPUs, summing to 8.2 min.", "r²SCAN+rVV10 single point with band energies, 2 runs (8 atoms, 192 k-points, spin-polarised): 55 s (bands at 20 k-points) and 2.3 min (bands at 97 k-points) on 16 vCPUs (Intel Xeon).", "r²SCAN+rVV10 single point with band energies (8 atoms, 24 k-points, bands at 14 k-points, spin-polarised): 1.7 min on 4 vCPUs (Intel Xeon).", "r²SCAN+rVV10+SOC single point with band energies, 2 runs (8 atoms, 24 k-points): 61 s (bands at 14 k-points) and 3.7 min (with a search for the band edges over many further k-points) on 16 vCPUs (Intel Xeon).", "Together these used 5.0 vCPU-hours."]}}